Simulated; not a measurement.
{"material": "Hf0.5Zr0.5O2 with Mg on 3.12% of the cation sites, compensating vacancies on 1.56% of the O sites and uncompensated vacancies on 1.56% of the O sites, stress-free", "series": ["Hf0.5Zr0.5O2 with 1 Mg on cation sites, 1 anion vacancy and n uncompensated anion vacancies, in a cell of 32 formula units, stress-free: the number n changes", "Fluorite oxides with 1 Mg on cation sites, 1 anion vacancy and 1 uncompensated anion vacancy, in a cell of 32 formula units, stress-free: the host changes", "Hf0.5Zr0.5O2 with 1 X on cation sites, 1 anion vacancy and 1 uncompensated anion vacancy, in a cell of 32 formula units, stress-free: the element X changes"], "method": "Plane-wave PAW DFT in our DFT code, with static nuclei, in a neutral periodic cell of 32 formula units, Zr16Hf15MgO62. Structures were searched with the learned potential PET-MAD, which also proposed the steps, and relaxed on r²SCAN+rVV10's forces at the k-point (¼, ¼, ¼). Values in r²SCAN, PBEsol and LDA are each relaxed again in that functional, on its own lattice, and HSE06's are single points on the r²SCAN+rVV10 structures. Energies, gaps and charges are taken on four k-points that include Γ, after a search for lower electronic states, which also tries spin in the main method, and in the others if the gap is narrow. A gap is between the last filled and the first empty level there, a defect's included. The smooth cutoff is centred at 570 eV, or 510 eV in HSE06. The cell's edges are free and its angles held, but for the monoclinic phase's own. The polar phase's long axis is a, its polar and spacer layers alternate along b, and its polar axis is c. Space groups are those of the pure oxides. Each phase was tested for a plateau by relaxing its atoms further, towards 0.001 eV/Å, and then its cell if they moved, and any fall of over 0.5 meV per formula unit was kept. The cations are in one fixed quasi-random arrangement. Coordinations are Hoppe's effective ones, with their weighted bond lengths. PET-MAD tried each compensating vacancy or guest anion on each site in turn, separately in each stress-free phase. Uncompensated vacancies were put in one at a time, and r²SCAN+rVV10 tried each on every distinct site of each stress-free phase. The search for the tetragonal phase leans against forms in which Hf and Zr lose their eighth bond, and of two searches for a sevenfold phase, one that keeps it whole is preferred to one that half collapses. Two cells' levels are lined up by the mean electrostatic potential at their O atoms. There is no vibrational, surface or interface energy.", "known_errors": ["The checks against measurements give mean differences, for r²SCAN+rVV10 unless another method is named. Our marks were set beforehand. A value's is in brackets, and changes between compositions or stresses have to be within 50% of their size, with 80% going the right way.", "The polar phase's lattice constants, against measured ones of HfO2 with Ce, Y or Zr and of ZrO2: 0.6% off on 16 values (mark 1%). This met our marks.", "The HSE06 gap, against a film of Hf0.5Zr0.5O2: 6% too high on 1 value (mark 10%). This met our marks.", "The tetragonal phase's energy over the monoclinic's at 0 K, against the heats of that change in hot HfO2 and ZrO2: 28% too high on 2 values (mark 30%); the change is 98% off. This missed our marks.", "Whether the dopants with which one lab found a high remanent polarisation (Y, La, Sr, Ba, Nd, Sm and Er) favour polar over monoclinic HfO2, at 6.25%, more than those with a low one (Al, Ga, In, Mg, Co and Ni): 42 of 42 pairs go the right way. This met our marks. The order within either group wasn't tested.", "Which way HfO2's phases move with more Y, Sr, Ba, Mg or Ce, against experiment: 5 of 6 go the right way. This met our marks. The wrong one is Mg's.", "Other dopants weren't checked, nor the effects of vacancies or strain.", "VASP's r²SCAN+rVV10 differs by 6% on 23 energies (of 36 meV per formula unit on average).", "In undoped crystals, on 33 energies (of 47 meV per formula unit on average), the differences from the RPA are 6% for r²SCAN+rVV10, 33% for r²SCAN, 13% for PBEsol, 35% for LDA and 50% for HSE06.", "A doped cell's stress-free phases are searched twice, the second time harder. So a lower form may remain.", "Another quasi-random arrangement of the dopants changed 84 energies between phases by 24% on average, and 28 meV per formula unit at most."], "doubts": ["Some of these results are doubtful; see the notes after them."], "energy_over_the_polar_phase_meV_per_formula_unit": {"monoclinic (P2₁/c)": {"r²SCAN+rVV10": -30.9, "r²SCAN": -47.3, "PBEsol": -47.9, "LDA": -35.2, "HSE06": -58.6, "methods_agree_on_the_sign": "yes"}, "antipolar orthorhombic (Pbca)": {"r²SCAN+rVV10": -10.4, "r²SCAN": -8.0, "PBEsol": -8.9, "LDA": -9.6, "HSE06": -6.4, "methods_agree_on_the_sign": "yes"}, "tetragonal (P4₂/nmc)": {"r²SCAN+rVV10": 33.1, "PBEsol": 31.3, "LDA": 20.3, "HSE06": 33.9, "methods_agree_on_the_sign": "yes among these, but there is no value in r²SCAN"}}, "lowest_of_these": {"r²SCAN+rVV10": "monoclinic", "r²SCAN": "monoclinic", "PBEsol": "monoclinic", "LDA": "monoclinic", "HSE06": "monoclinic"}, "changes": {"from": "Hf0.5Zr0.5O2 with Mg on 3.12% of the cation sites and compensating vacancies on 1.56% of the O sites, stress-free", "the monoclinic (P2₁/c) phase's energy over the polar phase's, in meV per formula unit": {"r²SCAN+rVV10": 7.2, "r²SCAN": 6.9, "PBEsol": 6.7, "LDA": 7.1, "HSE06": 6.8, "methods_agree_on_the_sign": "yes"}, "the antipolar orthorhombic (Pbca) phase's energy over the polar phase's, in meV per formula unit": {"r²SCAN+rVV10": 3.0, "r²SCAN": 2.0, "PBEsol": 1.9, "LDA": 2.9, "HSE06": 1.0, "methods_agree_on_the_sign": "too close to tell"}, "the tetragonal (P4₂/nmc) phase's energy over the polar phase's, in meV per formula unit": {"r²SCAN+rVV10": -4.5, "PBEsol": -4.1, "LDA": -2.3, "HSE06": -5.4, "methods_agree_on_the_sign": "yes among these, but there is no value in r²SCAN"}, "the polar phase's gap, in eV": {"r²SCAN+rVV10": -2.35, "r²SCAN": -2.43, "PBEsol": -2.26, "LDA": -2.27, "HSE06": -2.85, "methods_agree_on_the_sign": "yes"}, "the polar phase's last filled and first empty levels, in eV": {"HSE06": [2.97, 0.12]}}, "phases": {"polar orthorhombic (Pca2₁)": {"search": "The last vacancy had 63 distinct sites, and r²SCAN+rVV10 refined 6.", "r²SCAN+rVV10": {"a_b_c_A": [5.227, 5.04, 5.069], "volume_per_cation_site_A3": 33.39, "by_element": {"Mg": {"coordination": 5.6, "bond_A": 2.121, "bader_charge_e": 1.77}, "Hf": {"coordination": 6.7, "bond_A": 2.126, "bader_charge_e": 2.73}, "Zr": {"coordination": 6.4, "bond_A": 2.142, "bader_charge_e": 2.61}, "O": {"coordination": 3.4, "bond_A": 2.134, "bader_charge_e": -1.36}}, "mean_anion_shifts_from_fluorite_A": {"tetragonal_along_a": 0.336, "polar_along_c": 0.271, "antipolar_along_c": 0.262}, "rms_shift_from_the_pure_phase_A": 0.11}, "r²SCAN": {"a_b_c_A": [5.243, 5.052, 5.084]}, "PBEsol": {"a_b_c_A": [5.218, 5.035, 5.063]}, "LDA": {"a_b_c_A": [5.172, 4.997, 5.021]}, "gap_eV": {"r²SCAN+rVV10": 1.75, "r²SCAN": 1.74, "PBEsol": 1.41, "LDA": 1.38, "HSE06": 2.4}, "lowest_sites_found": [{"what": "anion vacancy", "bonded_sites": ["Zr", "Zr", "Zr", "Zr"], "nearest_dopant_A": 4.0, "nearest_vacancy_A": 2.8}, {"what": "anion vacancy", "bonded_sites": ["Hf", "Mg", "Zr"], "nearest_dopant_A": 2.0, "nearest_vacancy_A": 2.8}]}, "monoclinic (P2₁/c)": {"search": "The last vacancy had 63 distinct sites, and r²SCAN+rVV10 refined 6.", "r²SCAN+rVV10": {"a_b_c_A": [5.273, 5.113, 5.194], "angles_deg": [90.0, 90.0, 99.2], "volume_per_cation_site_A3": 34.56, "by_element": {"Mg": {"coordination": 5.8, "bond_A": 2.122, "bader_charge_e": 1.77}, "Hf": {"coordination": 6.6, "bond_A": 2.121, "bader_charge_e": 2.7}, "Zr": {"coordination": 6.5, "bond_A": 2.136, "bader_charge_e": 2.62}, "O": {"coordination": 3.4, "bond_A": 2.13, "bader_charge_e": -1.36}}}, "r²SCAN": {"a_b_c_A": [5.307, 5.136, 5.191], "angles_deg": [90.0, 90.0, 99.4]}, "PBEsol": {"a_b_c_A": [5.278, 5.114, 5.182], "angles_deg": [90.0, 90.0, 99.6]}, "LDA": {"a_b_c_A": [5.224, 5.069, 5.149], "angles_deg": [90.0, 90.0, 99.5]}, "gap_eV": {"r²SCAN+rVV10": 2.0, "r²SCAN": 2.02, "PBEsol": 1.7, "LDA": 1.65, "HSE06": 2.6}, "last_filled_and_first_empty_levels'_shifts_from_the_polar_phase_eV": {"HSE06": [-0.43, -0.23]}, "lowest_sites_found": [{"what": "anion vacancy", "bonded_sites": ["Hf", "Hf", "Zr", "Zr"], "nearest_dopant_A": 6.0, "nearest_vacancy_A": 4.2}, {"what": "anion vacancy", "bonded_sites": ["Hf", "Mg", "Zr"], "nearest_dopant_A": 2.1, "nearest_vacancy_A": 4.2}]}, "antipolar orthorhombic (Pbca)": {"search": "The last vacancy had 63 distinct sites, and r²SCAN+rVV10 refined 6.", "r²SCAN+rVV10": {"a_b_c_A": [5.228, 5.012, 5.074], "volume_per_cation_site_A3": 33.24, "by_element": {"Mg": {"coordination": 5.9, "bond_A": 2.135, "bader_charge_e": 1.77}, "Hf": {"coordination": 6.7, "bond_A": 2.125, "bader_charge_e": 2.71}, "Zr": {"coordination": 6.6, "bond_A": 2.144, "bader_charge_e": 2.62}, "O": {"coordination": 3.4, "bond_A": 2.133, "bader_charge_e": -1.36}}}, "r²SCAN": {"a_b_c_A": [5.239, 5.027, 5.09]}, "PBEsol": {"a_b_c_A": [5.221, 5.007, 5.068]}, "LDA": {"a_b_c_A": [5.169, 4.971, 5.023]}, "gap_eV": {"r²SCAN+rVV10": 1.74, "r²SCAN": 1.71, "PBEsol": 1.37, "LDA": 1.28, "HSE06": 2.4}, "last_filled_and_first_empty_levels'_shifts_from_the_polar_phase_eV": {"HSE06": [0.05, 0.05]}, "lowest_sites_found": [{"what": "anion vacancy", "bonded_sites": ["Hf", "Zr", "Zr", "Zr"], "nearest_dopant_A": 4.0, "nearest_vacancy_A": 2.9}, {"what": "anion vacancy", "bonded_sites": ["Hf", "Hf", "Mg"], "nearest_dopant_A": 2.0, "nearest_vacancy_A": 2.9}]}, "tetragonal (P4₂/nmc)": {"search": "The last vacancy had 63 distinct sites, and r²SCAN+rVV10 refined 6.", "r²SCAN+rVV10": {"a_b_c_A": [5.168, 5.062, 5.067], "volume_per_cation_site_A3": 33.14, "by_element": {"Mg": {"coordination": 5.0, "bond_A": 2.1, "bader_charge_e": 1.77}, "Hf": {"coordination": 6.5, "bond_A": 2.129, "bader_charge_e": 2.73}, "Zr": {"coordination": 6.5, "bond_A": 2.155, "bader_charge_e": 2.62}, "O": {"coordination": 3.3, "bond_A": 2.141, "bader_charge_e": -1.37}}, "rms_shift_from_the_pure_phase_A": 0.14, "share_of_Hf_and_Zr_with_eight_bonds_of_those_that_vacancies_allow": 1}, "PBEsol": {"a_b_c_A": [5.155, 5.056, 5.061]}, "LDA": {"a_b_c_A": [5.089, 5.013, 5.016]}, "gap_eV": {"r²SCAN+rVV10": 1.59, "PBEsol": 1.27, "LDA": 1.22, "HSE06": 2.25}, "last_filled_and_first_empty_levels'_shifts_from_the_polar_phase_eV": {"HSE06": [0.3, 0.15]}, "lowest_sites_found": [{"what": "anion vacancy", "bonded_sites": ["Zr", "Zr", "Zr", "Zr"], "nearest_dopant_A": 4.1, "nearest_vacancy_A": 3.3}, {"what": "anion vacancy", "bonded_sites": ["Hf", "Hf", "Mg", "Zr"], "nearest_dopant_A": 2.1, "nearest_vacancy_A": 3.3}]}, "non-polar orthorhombic (Pbcn)": {"search": "The last vacancy had 63 distinct sites, and r²SCAN+rVV10 refined 6.", "not_found": "In r²SCAN+rVV10 it relaxed to a structure nearer to the polar phase. It ended 0.10 Å rms from the pure polar phase, with 0 atoms over 0.7 Å from its sites, and 8% of the way to the antipolar phase. That end lies at +1.5 meV per formula unit from the polar phase."}}, "r²SCAN+rVV10_structure_of_the_polar_phase": {"cell_A": [[10.454, 0.0, 0.0], [0.0, 10.08, 0.0], [0.0, 0.0, 10.139]], "fractional_positions": {"Mg": "0.0245 0.0240 0.0119", "Hf": "0.0165 0.0107 0.4933; 0.9847 0.2367 0.7499; 0.0159 0.5055 0.5004; 0.9849 0.7438 0.2503; 0.2669 0.2414 0.4987; 0.2668 0.7424 0.4989; 0.4836 0.2411 0.2503; 0.4839 0.2387 0.7477; 0.5115 0.5043 0.0029; 0.5169 0.5086 0.5019; 0.4814 0.7397 0.2512; 0.7377 0.0098 0.7480; 0.7690 0.2377 0.9978; 0.7669 0.2407 0.4994; 0.7482 0.7373 0.0130", "Zr": "0.9852 0.2411 0.2455; 0.0114 0.5121 0.9976; 0.0011 0.7411 0.7454; 0.2322 0.0087 0.2482; 0.2270 0.0089 0.7478; 0.2635 0.2405 0.9974; 0.2328 0.5082 0.2476; 0.2342 0.5031 0.7519; 0.2599 0.7459 0.9977; 0.5166 0.0099 0.9987; 0.5167 0.0091 0.4979; 0.4826 0.7423 0.7491; 0.7383 0.0115 0.2452; 0.7357 0.5046 0.2548; 0.7362 0.5065 0.7544; 0.7675 0.7437 0.5051", "O": "0.1361 0.1480 0.1264; 0.1180 0.1471 0.3750; 0.1325 0.1442 0.6222; 0.1210 0.1463 0.8731; 0.0651 0.4133 0.1814; 0.1839 0.4109 0.4314; 0.0671 0.4051 0.6765; 0.1825 0.4154 0.9342; 0.1285 0.6475 0.1189; 0.1163 0.6460 0.3767; 0.1374 0.6445 0.6306; 0.0697 0.9080 0.1817; 0.1848 0.9105 0.4287; 0.0672 0.9102 0.6640; 0.1363 0.8768 0.9051; 0.3857 0.1063 0.1236; 0.3678 0.1075 0.3740; 0.3830 0.1040 0.6239; 0.3659 0.1029 0.8740; 0.3178 0.3407 0.1805; 0.4343 0.3407 0.4313; 0.3173 0.3349 0.6797; 0.4330 0.3407 0.9255; 0.3812 0.6054 0.1248; 0.3662 0.6062 0.3754; 0.3854 0.6055 0.6243; 0.3576 0.6104 0.8757; 0.3190 0.8416 0.1757; 0.4326 0.8405 0.4275; 0.3162 0.8406 0.6771; 0.4258 0.8467 0.9257; 0.6332 0.1455 0.1239; 0.6185 0.1457 0.3734; 0.6334 0.1455 0.6243; 0.6175 0.1447 0.8742; 0.5650 0.4089 0.1808; 0.6827 0.4093 0.4334; 0.5682 0.4102 0.6835; 0.6861 0.4147 0.9355; 0.6272 0.6406 0.1316; 0.6148 0.6453 0.3792; 0.6370 0.6423 0.6303; 0.6094 0.6430 0.8815; 0.5720 0.9035 0.1742; 0.6855 0.9100 0.4283; 0.5700 0.9085 0.6784; 0.6926 0.9079 0.9279; 0.8829 0.1090 0.1215; 0.8677 0.1072 0.3731; 0.8838 0.1055 0.6211; 0.8666 0.1056 0.8708; 0.8158 0.3401 0.1770; 0.9310 0.3423 0.4281; 0.8158 0.3394 0.6787; 0.9288 0.3470 0.9206; 0.8773 0.6063 0.1299; 0.8665 0.6070 0.3808; 0.8896 0.6036 0.6321; 0.8748 0.6457 0.8859; 0.8234 0.8442 0.1679; 0.9321 0.8428 0.4254; 0.8246 0.8418 0.6866"}}, "notes_on_the_results": {"doubts": ["In r²SCAN, the tetragonal phase relaxed to a structure nearer to the polar phase. It ended 0.11 Å rms from the pure polar phase, with 0 atoms over 0.7 Å from its sites, and 8% of the way to the antipolar phase."]}, "run_times": ["one phase's search with PET-MAD, and its r²SCAN+rVV10 relaxations in our DFT code, 10 runs (95 atoms): 523 to 2,620 s each on 4 vCPUs (AMD EPYC).", "r²SCAN+rVV10 single points in our DFT code with a vacancy on each distinct site, and relaxations with steps from PET-MAD, 5 runs (94 atoms): 2,241 to 3,576 s each on 4 vCPUs (AMD EPYC).", "tighter r²SCAN+rVV10 relaxations of the phases in our DFT code, 4 runs (94 atoms): 65 to 378 s each on 8 vCPUs (AMD EPYC 9755).", "r²SCAN+rVV10 single points in our DFT code, with a search for lower electronic states and Bader charges (94 atoms): 2,863 s on 8 vCPUs (AMD EPYC).", "the phases, bands and saddle relaxed again in r²SCAN, in our DFT code, with steps from PET-MAD (94 atoms): 5,119 s on 8 vCPUs (AMD EPYC 9755).", "tighter r²SCAN relaxations of the phases in our DFT code (94 atoms): 249 s on 8 vCPUs (AMD EPYC 9755).", "r²SCAN single points in our DFT code, with a search for lower electronic states (94 atoms): 701 s on 8 vCPUs (AMD EPYC 9755).", "the phases, bands and saddle relaxed again in PBEsol, in our DFT code, with steps from PET-MAD (94 atoms): 2,000 s on 8 vCPUs (AMD EPYC 9755).", "tighter PBEsol relaxations of the phases in our DFT code (94 atoms): 330 s on 8 vCPUs (AMD EPYC 9755).", "PBEsol single points in our DFT code, with a search for lower electronic states (94 atoms): 198 s on 8 vCPUs (AMD EPYC 9755).", "the phases, bands and saddle relaxed again in LDA, in our DFT code, with steps from PET-MAD (94 atoms): 3,218 s on 8 vCPUs (AMD EPYC 9755).", "tighter LDA relaxations of the phases in our DFT code (94 atoms): 231 s on 8 vCPUs (AMD EPYC 9755).", "LDA single points in our DFT code, with a search for lower electronic states (94 atoms): 162 s on 8 vCPUs (AMD EPYC 9755).", "HSE06 single points in our DFT code, with a search for lower electronic states (94 atoms): 89 s on one H100."]}